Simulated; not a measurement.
{"formula": "Ca2Sb", "space_group": "I4/mmm", "property": "spin–orbit splittings at the band edges", "method": {"name": "r²SCAN with spin–orbit coupling", "program": "dft", "known_error": "In our tests on 11 semiconductors with no atom heavier than tellurium, r²SCAN's split-off energies were typically 5% under the measured ones (in Carrier and Wei, arXiv:cond-mat/0403409), while its gaps are usually too narrow, and its spin splittings have had only one test against measurement (Sakano et al., arXiv:1205.3005)."}, "notes": ["The bands, and so the gap, were made self-consistent with spin–orbit coupling, with no atom moved.", "The crystal has an inversion, which with time reversal keeps every level twofold, so no band's spins are split.", "Coordinates of k are in the reciprocal axes of the conventional cell.", "The remaining notes are on the crystal's structure and ground state.", "The ground state's two gaps alone don't show whether spin–orbit coupling has inverted the bands."], "caution": "The crystal's structure or ground state is in some doubt; see the notes after the results.", "structure": {"cell": {"a": 4.742, "c": 16.643}, "sites": [["Ca", "4c", 0, 0.5, 0], ["Ca", "4e", 0, 0, 0.1751], ["Sb", "4e", 0, 0, 0.3644]], "relaxed_in": "r²SCAN+rVV10", "starting_structure": "a calculated one from the Materials Project"}, "values": {"r²SCAN_gap_without_the_coupling_eV": 0.09, "r²SCAN_gap_with_the_coupling_eV": 0.08, "valence_top_at": "near k = (0.35, 0.35, 0.99)", "conduction_bottom_at": "zone-boundary point k = (0.5, 0.5, 0.5)", "valence_spin_splitting_meV": 0, "valence_spin_splitting_coefficient_α_eV_Å": 0, "conduction_spin_splitting_meV": 0, "conduction_spin_splitting_coefficient_α_eV_Å": 0}, "ground_state": {"method": "r²SCAN+rVV10", "program": "dft", "energy_above_hull_meV_per_atom": 0, "magnetic_order": "none"}, "notes_on_the_results": {"notes": ["Without the coupling, neither edge is a threefold level that lies clear of the other bands, so no split-off energy is given.", "The remaining notes are on the crystal's structure and ground state.", "In r²SCAN+rVV10, a gap as narrow as this crystal's is often half the real one, or less."]}, "run_times": {"this_property": ["r²SCAN single point, 2 runs (6 atoms): 6 s (75 k-points) and 10 s (243 k-points) on 4 vCPUs (Intel Xeon).", "r²SCAN single point with band energies, 2 runs (6 atoms, 147 k-points): 5 s (bands at 67 k-points) and 7 s (bands at 10 k-points) on 4 vCPUs.", "r²SCAN+SOC single point with band energies (6 atoms, 72 k-points, with a search for the band edges): 47 s on 16 vCPUs (AMD EPYC).", "Together these used 14 vCPU-minutes."]}}